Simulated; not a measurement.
{"subject": "A step of wet etching: the Si–N bond of Si(NH₂)₂(OH)–NHSiH₃, attacked in water by H₃O⁺ (hydrolysis), with 6 further water molecules", "context": "The cluster is a free molecule that stands for one site of silicon nitride, with no lattice to hold it. The etchant is met in acid baths. Clusters and etchants are crossed systematically, so this needn't be a workable etch, and one step's rate isn't a film's etch rate.", "cluster_smiles": "N[Si:1](N)(O)[NH:2][SiH3]", "etchant_smiles": "[OH3+:3]", "numbered_atoms": "1 is the centre, 2 leaves it, and 3 or an atom like it attacks. Protons on N, O, S and halogens are free to move, so the names are of the starting forms.", "total_charge": 1, "method": {"search": "A learned potential (OrbMol-v2), with a correction for the solvent that we fitted to DFT, searched at random for the complexes, intermediates and saddles, with protons passing directly or by way of the other molecules. It kept only paths on which the named etchant breaks the named bond, though a water may bind the centre too, and which leave the cluster's other bonds whole. So an attack by another of the molecules, on another bond or on a capping group may be faster. Most of that search ran on a quicker network that we taught to copy the potential, which then refined the lowest. All structures are closed shells, so no path by way of radicals, or of the solid's own electrons and holes, was searched.", "structures_and_vibrations": "B3LYP-D4 in PySCF, in a C-PCM continuum of water with SMD's radii (but at least 2 Å for metals), then converged the lowest candidates, followed each saddle downhill to both its ends by relaxations in short steps, and gave the vibrations, by differences of its forces. Its basis is def2-SVP on H to F, and def2-TZVP on heavier atoms without the main groups' f functions, with diffuse functions on N, chalcogens and halogens. Every structure, vibration and energy here is from DFT or beyond. ", "energies": "Final energies are single points by PySCF, in the def2-TZVPD basis with density fitting, in SMD's continuum of water at 25 °C, with SMD18's radii for Br and I and at least 2 Å for each metal. Elements past Kr have def2's scalar-relativistic core potentials, and there is no other relativity, no spin–orbit coupling and no counterpoise correction. The second continuum is C-PCM, with 1.2 times the van der Waals radii (1.32 Å for H, and at least 2.4 Å for metals) and no surface tensions. The values in a vacuum are on the same structures. There most ions with two or more negative charges don't bind their last electrons, which only the basis holds in. CCSD(T) is a composite estimate of its basis limit in a vacuum, with ωB97M-V's solvation energy added: Hartree–Fock in quadruple zeta, MP2's correlation extrapolated from triple and quadruple zeta (both by PySCF), and Psi4's DLPNO-CCSD(T) less its local MP2 in triple zeta, with its normal cut-offs, but for a tight one on pairs and looser ones on triples. The bases are jun-cc-pV(n+d)Z for H, B to F and Al to Cl, cc-pwCVnZ for the d block, and aug-cc-pwCVnZ less its highest diffuse shell for the heavier p block, with core potentials from Cu on. The d block's outer cores and the heavier p block's d shells are correlated, and other cores are frozen. On 14 small reactions of ours, the local approximation was 0.014 eV (0.6% of their mean size) from canonical CCSD(T) on average, and at most 0.04 eV (3%), and bound every complex a little too weakly.", "charges_and_bond_orders": "Charges, Wiberg's bond orders (both in intrinsic atomic orbitals) and frontier levels are ωB97M-V's in SMD. Atoms are numbered by their lines in that point's own structure, and angles are in degrees.", "free_energies": "A free energy adds to each method's energy the zero-point and thermal terms of a rigid rotor and harmonic oscillator, with Grimme's free-rotor entropy for soft modes, at 1 mol/L. Each state is the lowest arrangement that was found for it, with no symmetry number or entropy of conformers, so values are for one bond. Changes of conformer and of hydrogen bonds, the moves of protons away from an intermediate's centre or within the reactants' and products' complexes, and a metal's uptake of water are all taken to be fast.", "barriers_and_rates": "The barrier is the largest rise in free energy along the path, from the separate reactants, their complex, or any intermediate that is reached before that rise's top. B3LYP-D4, with estimated thermal terms, judges which minima off the path are so reached. But where such a minimum seemed deep enough to raise the barrier, and its way in lay within about 30 kJ/mol of that top, ωB97M-V at 25 °C settles it for all methods. Every method's barrier is along the path that is lowest by ωB97M-V, which needn't be its own lowest. Rates are Eyring's, with no tunnelling or recrossing. The continuum is that of pure water at 25 °C at every temperature, which is a rough stand-in for a hot or concentrated bath, and its own entropy is counted in the energy. Bringing molecules together costs a gas's entropy here, so a barrier from the separate reactants probably grows too fast with temperature, by roughly 15 kJ/mol in 100 K, and these rates give no reliable activation energy."}, "known_errors": "These calculations missed their check against measurements, in every method. On 31 measured rates of molecules in water, ωB97M-V's barriers are 13 kJ/mol (17%) off on average, which is over a hundredfold in rate. It orders 49 of 53 clearly different pairs of molecules' rates rightly, but its differences are about as far off as the measured ones are large. Against 19 etch rates of Si, Ge and their compounds, each taken as one site's barrier, it's 27 kJ/mol (30%) off, and orders only 16 of 21 clear pairs rightly, so it doesn't predict selectivities. Its 22 activation energies are 30 kJ/mol (51%) too low on average. No molecule tested an oxidation, fluoride's attack on Si, or any bond of Si or Ge but Si–O, and nothing tested HfO₂, ZrO₂, a low-k film or any III–V compound but AlN. For Si–N bonds, ωB97M-V's barriers are 38 kJ/mol (40%) too low on average against six etch rates of silicon nitride, and they wrongly make it faster than silica in dilute HF. Water's own path also runs in such a bath, so a barrier above water's doesn't mean that this etchant slows the step. In our own tests, three new searches in place of the one, with an earlier and less thorough way of following them up, moved 102 barriers by 4 kJ/mol (6%) on average, 13 of them by over 10, and by at most 26. Converging and vibrating the structures again in a triple-zeta basis on every atom moved 21 smaller cases' barriers by 1.2 kJ/mol (1.4%) on average, and by at most 4. The forces leave out the grid's response. Adding it, on a finer grid, moved 34 structures' free energies by 0.3 kJ/mol on average (0.4% of a typical barrier), and by at most 3.", "separate_reactants": {"about": "The zero of every level is the cluster alone at 1 mol/L, and the etchant together with its waters at 1 mol/L, each in the continuum. The etchant's waters are arranged as in a further search, for forms with fewer hydrogen bonds, whose softer vibrations lower the free energy. ", "cluster": {"centre": "Si2", "centre's_charge": 1.8, "centre's_neighbours": [{"atoms": "Si2–N5", "group": "NH(Si), which leaves", "length_ang": 1.723, "bond_order": 0.75, "charge": -1.21, "hydrogen_bonds_accepted": 0}, {"atoms": "Si2–N1", "group": "NH₂", "length_ang": 1.705, "bond_order": 0.84, "charge": -1.05, "hydrogen_bonds_accepted": 0, "angle_from_the_leaving_atom": 107}, {"atoms": "Si2–N3", "group": "NH₂", "length_ang": 1.713, "bond_order": 0.81, "charge": -1.06, "hydrogen_bonds_accepted": 0, "angle_from_the_leaving_atom": 121}, {"atoms": "Si2–O4", "group": "OH", "length_ang": 1.667, "bond_order": 0.7, "charge": -0.92, "hydrogen_bonds_accepted": 0, "angle_from_the_leaving_atom": 100}], "highest_filled_eV": -9.376, "lowest_empty_eV": 0.776}, "etchant_with_its_waters": {"molecules": "H₃O⁺ + 6 H₂O", "highest_filled_eV": -11.662, "imaginary_modes_counted_as_real_per_cm": ["61i", "9i"]}}, "mechanism": "associative: the centre takes a new group, and the bond breaks afterwards", "lowest_path_found": [{"point": "the reactants' complex", "molecules": "Si₂H₁₀N₃O⁺ + 7 H₂O", "free_energy_at_25_C_kJ_per_mol": {"ωB97M-V": -14.8, "PBE0-D3(BJ)": -22.6, "r²SCAN-D4": -20.1, "LC-ωPBE-D3(BJ)": -13.8, "ωB97M-V in C-PCM": -21.3}, "energy_without_thermal_terms_by_ωB97M-V_kJ_per_mol": -102.1, "centre": "Si2", "centre's_charge": 1.83, "centre's_neighbours": [{"atoms": "Si2–N5", "group": "NH(Si), which leaves", "length_ang": 1.694, "bond_order": 0.84, "charge": -1.19, "hydrogen_bonds_accepted": 0}, {"atoms": "Si2–N1", "group": "NH₂", "length_ang": 1.687, "bond_order": 0.88, "charge": -1.04, "hydrogen_bonds_accepted": 0, "angle_from_the_leaving_atom": 112}, {"atoms": "Si2–N3", "group": "NH₃", "length_ang": 1.832, "bond_order": 0.55, "charge": -0.81, "hydrogen_bonds_accepted": 0, "angle_from_the_leaving_atom": 110}, {"atoms": "Si2–O4", "group": "OH", "length_ang": 1.631, "bond_order": 0.78, "charge": -0.9, "hydrogen_bonds_accepted": 1, "angle_from_the_leaving_atom": 107}]}, {"point": "saddle 1", "what": "Between the two ends of its descents, Si2–O13 forms.", "unstable_mode_per_cm": "105i", "that_mode_mostly_changes": ["Si2–O13"], "free_energy_at_25_C_kJ_per_mol": {"ωB97M-V": 5.2, "PBE0-D3(BJ)": 4.1, "r²SCAN-D4": 1.9, "LC-ωPBE-D3(BJ)": 7.4, "ωB97M-V in C-PCM": 4.6}, "energy_without_thermal_terms_by_ωB97M-V_kJ_per_mol": -86.1, "centre": "Si2", "centre's_charge": 1.79, "centre's_neighbours": [{"atoms": "Si2–N5", "group": "NH(Si), which leaves", "length_ang": 1.71, "bond_order": 0.78, "charge": -1.2, "hydrogen_bonds_accepted": 0}, {"atoms": "Si2–N1", "group": "NH₂", "length_ang": 1.721, "bond_order": 0.8, "charge": -1.01, "hydrogen_bonds_accepted": 1, "angle_from_the_leaving_atom": 120}, {"atoms": "Si2–N3", "group": "NH₃", "length_ang": 1.883, "bond_order": 0.51, "charge": -0.78, "hydrogen_bonds_accepted": 0, "angle_from_the_leaving_atom": 101}, {"atoms": "Si2–O4", "group": "OH", "length_ang": 1.629, "bond_order": 0.8, "charge": -0.88, "hydrogen_bonds_accepted": 1, "angle_from_the_leaving_atom": 115}, {"atoms": "Si2–O13", "group": "OH₂", "length_ang": 2.369, "bond_order": 0.19, "charge": -0.75, "hydrogen_bonds_accepted": 0, "angle_from_the_leaving_atom": 84}]}, {"point": "intermediate 1", "what": "an adduct", "molecules": "Si₂H₁₂N₃O₂⁺ + 6 H₂O", "free_energy_at_25_C_kJ_per_mol": {"ωB97M-V": -17.3, "PBE0-D3(BJ)": -20.2, "r²SCAN-D4": -25.7, "LC-ωPBE-D3(BJ)": -17.6, "ωB97M-V in C-PCM": -14.5}, "energy_without_thermal_terms_by_ωB97M-V_kJ_per_mol": -121.5, "centre": "Si2", "centre's_charge": 1.76, "centre's_neighbours": [{"atoms": "Si2–N5", "group": "NH(Si), which leaves", "length_ang": 1.728, "bond_order": 0.78, "charge": -1.18, "hydrogen_bonds_accepted": 0}, {"atoms": "Si2–N1", "group": "NH₂", "length_ang": 1.74, "bond_order": 0.76, "charge": -1.01, "hydrogen_bonds_accepted": 1, "angle_from_the_leaving_atom": 124}, {"atoms": "Si2–N3", "group": "NH₃", "length_ang": 1.973, "bond_order": 0.44, "charge": -0.76, "hydrogen_bonds_accepted": 0, "angle_from_the_leaving_atom": 91}, {"atoms": "Si2–O4", "group": "OH", "length_ang": 1.67, "bond_order": 0.71, "charge": -0.89, "hydrogen_bonds_accepted": 1, "angle_from_the_leaving_atom": 119}, {"atoms": "Si2–O13", "group": "OH₂", "length_ang": 1.875, "bond_order": 0.43, "charge": -0.71, "hydrogen_bonds_accepted": 0, "angle_from_the_leaving_atom": 89}]}, {"point": "saddle 2", "what": "Between the two ends of its descents, H34 moves from O12 to O9 and H35 moves from O4 to O12.", "unstable_mode_per_cm": "571i", "that_mode_mostly_changes": ["O4–H35", "O12–H35"], "free_energy_at_25_C_kJ_per_mol": {"ωB97M-V": -5.5, "PBE0-D3(BJ)": -14.0, "r²SCAN-D4": -19.9, "LC-ωPBE-D3(BJ)": -9.1, "ωB97M-V in C-PCM": -3.9}, "energy_without_thermal_terms_by_ωB97M-V_kJ_per_mol": -96.1, "centre": "Si2", "centre's_charge": 1.77, "centre's_neighbours": [{"atoms": "Si2–N5", "group": "NH(Si), which leaves", "length_ang": 1.731, "bond_order": 0.77, "charge": -1.19, "hydrogen_bonds_accepted": 0}, {"atoms": "Si2–N1", "group": "NH₃", "length_ang": 1.972, "bond_order": 0.45, "charge": -0.76, "hydrogen_bonds_accepted": 0, "angle_from_the_leaving_atom": 92}, {"atoms": "Si2–N3", "group": "NH₂", "length_ang": 1.742, "bond_order": 0.76, "charge": -1.01, "hydrogen_bonds_accepted": 1, "angle_from_the_leaving_atom": 123}, {"atoms": "Si2–O4", "group": "OH", "length_ang": 1.833, "bond_order": 0.47, "charge": -0.78, "hydrogen_bonds_accepted": 1, "angle_from_the_leaving_atom": 92}, {"atoms": "Si2–O10", "group": "OH", "length_ang": 1.687, "bond_order": 0.67, "charge": -0.87, "hydrogen_bonds_accepted": 1, "angle_from_the_leaving_atom": 118}], "other_changing_bonds": [{"atoms": "O4–H35", "length_ang": 1.235, "bond_order": 0.39}, {"atoms": "O9–H34", "length_ang": 1.499, "bond_order": 0.21}, {"atoms": "O12–H34", "length_ang": 1.04, "bond_order": 0.63}, {"atoms": "O12–H35", "length_ang": 1.183, "bond_order": 0.45}]}, {"point": "intermediate 2", "what": "an adduct", "molecules": "Si₂H₁₁N₃O₂ + H₃O⁺ + 5 H₂O", "free_energy_at_25_C_kJ_per_mol": {"ωB97M-V": -9.9, "PBE0-D3(BJ)": -19.3, "r²SCAN-D4": -24.9, "LC-ωPBE-D3(BJ)": -12.7, "ωB97M-V in C-PCM": -10.2}, "energy_without_thermal_terms_by_ωB97M-V_kJ_per_mol": -111.3, "centre": "Si2", "centre's_charge": 1.77, "centre's_neighbours": [{"atoms": "Si2–N5", "group": "NH(Si), which leaves", "length_ang": 1.737, "bond_order": 0.76, "charge": -1.18, "hydrogen_bonds_accepted": 0}, {"atoms": "Si2–N1", "group": "NH₃", "length_ang": 2.017, "bond_order": 0.41, "charge": -0.76, "hydrogen_bonds_accepted": 0, "angle_from_the_leaving_atom": 89}, {"atoms": "Si2–N3", "group": "NH₂", "length_ang": 1.755, "bond_order": 0.73, "charge": -1.0, "hydrogen_bonds_accepted": 1, "angle_from_the_leaving_atom": 123}, {"atoms": "Si2–O4", "group": "OH", "length_ang": 1.761, "bond_order": 0.56, "charge": -0.88, "hydrogen_bonds_accepted": 1, "angle_from_the_leaving_atom": 95}, {"atoms": "Si2–O10", "group": "OH", "length_ang": 1.696, "bond_order": 0.66, "charge": -0.87, "hydrogen_bonds_accepted": 1, "angle_from_the_leaving_atom": 118}]}, {"point": "saddle 3", "what": "Between the two ends of its descents, H28 moves from O9 to O11 and H31 moves from O11 to N3.", "unstable_mode_per_cm": "561i", "that_mode_mostly_changes": ["O11–H28", "O9–H28"], "free_energy_at_25_C_kJ_per_mol": {"ωB97M-V": -14.2, "PBE0-D3(BJ)": -25.3, "r²SCAN-D4": -31.7, "LC-ωPBE-D3(BJ)": -18.5, "ωB97M-V in C-PCM": -15.3}, "energy_without_thermal_terms_by_ωB97M-V_kJ_per_mol": -108.8, "note": "By ωB97M-V, with the thermal terms, it lies under a neighbouring minimum, and so is no barrier from that side.", "centre": "Si2", "centre's_charge": 1.77, "centre's_neighbours": [{"atoms": "Si2–N5", "group": "NH(Si), which leaves", "length_ang": 1.735, "bond_order": 0.76, "charge": -1.18, "hydrogen_bonds_accepted": 0}, {"atoms": "Si2–N1", "group": "NH₃", "length_ang": 2.021, "bond_order": 0.41, "charge": -0.76, "hydrogen_bonds_accepted": 0, "angle_from_the_leaving_atom": 89}, {"atoms": "Si2–N3", "group": "NH₂", "length_ang": 1.762, "bond_order": 0.72, "charge": -0.99, "hydrogen_bonds_accepted": 1, "angle_from_the_leaving_atom": 123}, {"atoms": "Si2–O4", "group": "OH", "length_ang": 1.757, "bond_order": 0.56, "charge": -0.88, "hydrogen_bonds_accepted": 1, "angle_from_the_leaving_atom": 95}, {"atoms": "Si2–O10", "group": "OH", "length_ang": 1.694, "bond_order": 0.66, "charge": -0.87, "hydrogen_bonds_accepted": 1, "angle_from_the_leaving_atom": 119}], "other_changing_bonds": [{"atoms": "O9–H28", "length_ang": 1.183, "bond_order": 0.45}, {"atoms": "O11–H28", "length_ang": 1.237, "bond_order": 0.4}, {"atoms": "O11–H31", "length_ang": 1.021, "bond_order": 0.68}]}, {"point": "intermediate 3", "what": "an adduct", "molecules": "Si₂H₁₂N₃O₂⁺ + 6 H₂O", "free_energy_at_25_C_kJ_per_mol": {"ωB97M-V": -68.3, "PBE0-D3(BJ)": -68.3, "r²SCAN-D4": -74.5, "LC-ωPBE-D3(BJ)": -68.3, "ωB97M-V in C-PCM": -63.2}, "energy_without_thermal_terms_by_ωB97M-V_kJ_per_mol": -172.2, "centre": "Si2", "centre's_charge": 1.78, "centre's_neighbours": [{"atoms": "Si2–N5", "group": "NH(Si), which leaves", "length_ang": 1.729, "bond_order": 0.78, "charge": -1.18, "hydrogen_bonds_accepted": 0}, {"atoms": "Si2–N1", "group": "NH₃", "length_ang": 1.958, "bond_order": 0.46, "charge": -0.76, "hydrogen_bonds_accepted": 0, "angle_from_the_leaving_atom": 91}, {"atoms": "Si2–N3", "group": "NH₃", "length_ang": 1.985, "bond_order": 0.43, "charge": -0.75, "hydrogen_bonds_accepted": 0, "angle_from_the_leaving_atom": 92}, {"atoms": "Si2–O4", "group": "OH", "length_ang": 1.662, "bond_order": 0.72, "charge": -0.91, "hydrogen_bonds_accepted": 1, "angle_from_the_leaving_atom": 121}, {"atoms": "Si2–O11", "group": "OH", "length_ang": 1.666, "bond_order": 0.71, "charge": -0.9, "hydrogen_bonds_accepted": 1, "angle_from_the_leaving_atom": 121}]}, {"point": "saddle 4", "what": "Between the two ends of its descents, H29 moves from O12 to O13 and H34 moves from O11 to O12.", "unstable_mode_per_cm": "662i", "that_mode_mostly_changes": ["O12–H29", "O13–H29"], "free_energy_at_25_C_kJ_per_mol": {"ωB97M-V": -19.9, "PBE0-D3(BJ)": -33.3, "r²SCAN-D4": -42.4, "LC-ωPBE-D3(BJ)": -29.8, "ωB97M-V in C-PCM": -9.4}, "energy_without_thermal_terms_by_ωB97M-V_kJ_per_mol": -106.1, "note": "By ωB97M-V, with the thermal terms, it lies under a neighbouring minimum, and so is no barrier from that side.", "centre": "Si2", "centre's_charge": 1.77, "centre's_neighbours": [{"atoms": "Si2–N5", "group": "NH(Si), which leaves", "length_ang": 1.735, "bond_order": 0.77, "charge": -1.19, "hydrogen_bonds_accepted": 0}, {"atoms": "Si2–N1", "group": "NH₃", "length_ang": 2.018, "bond_order": 0.41, "charge": -0.76, "hydrogen_bonds_accepted": 0, "angle_from_the_leaving_atom": 91}, {"atoms": "Si2–N3", "group": "NH₃", "length_ang": 1.981, "bond_order": 0.43, "charge": -0.76, "hydrogen_bonds_accepted": 0, "angle_from_the_leaving_atom": 90}, {"atoms": "Si2–O4", "group": "OH", "length_ang": 1.689, "bond_order": 0.67, "charge": -0.88, "hydrogen_bonds_accepted": 1, "angle_from_the_leaving_atom": 119}, {"atoms": "Si2–O11", "group": "O", "length_ang": 1.617, "bond_order": 0.84, "charge": -1.01, "hydrogen_bonds_accepted": 3, "angle_from_the_leaving_atom": 123}], "other_changing_bonds": [{"atoms": "O11–H34", "length_ang": 1.398, "bond_order": 0.27}, {"atoms": "O12–H29", "length_ang": 1.247, "bond_order": 0.39}, {"atoms": "O12–H34", "length_ang": 1.075, "bond_order": 0.58}, {"atoms": "O13–H29", "length_ang": 1.175, "bond_order": 0.46}]}, {"point": "intermediate 4", "what": "an adduct", "molecules": "Si₂H₁₁N₃O₂ + H₃O⁺ + 5 H₂O", "free_energy_at_25_C_kJ_per_mol": {"ωB97M-V": -14.2, "PBE0-D3(BJ)": -26.1, "r²SCAN-D4": -34.9, "LC-ωPBE-D3(BJ)": -22.8, "ωB97M-V in C-PCM": -1.4}, "energy_without_thermal_terms_by_ωB97M-V_kJ_per_mol": -107.2, "centre": "Si2", "centre's_charge": 1.77, "centre's_neighbours": [{"atoms": "Si2–N5", "group": "NH(Si), which leaves", "length_ang": 1.736, "bond_order": 0.76, "charge": -1.19, "hydrogen_bonds_accepted": 0}, {"atoms": "Si2–N1", "group": "NH₃", "length_ang": 1.993, "bond_order": 0.42, "charge": -0.75, "hydrogen_bonds_accepted": 0, "angle_from_the_leaving_atom": 92}, {"atoms": "Si2–N3", "group": "NH₃", "length_ang": 2.01, "bond_order": 0.42, "charge": -0.76, "hydrogen_bonds_accepted": 0, "angle_from_the_leaving_atom": 90}, {"atoms": "Si2–O4", "group": "OH", "length_ang": 1.694, "bond_order": 0.66, "charge": -0.87, "hydrogen_bonds_accepted": 1, "angle_from_the_leaving_atom": 118}, {"atoms": "Si2–O11", "group": "O", "length_ang": 1.611, "bond_order": 0.86, "charge": -1.03, "hydrogen_bonds_accepted": 3, "angle_from_the_leaving_atom": 122}], "imaginary_modes_counted_as_real_per_cm": ["20i"]}, {"point": "saddle 5", "what": "Between the two ends of its descents, H32 moves from O8 to N5.", "unstable_mode_per_cm": "834i", "that_mode_mostly_changes": ["N5–H32", "O8–H32"], "free_energy_at_25_C_kJ_per_mol": {"ωB97M-V": 1.4, "PBE0-D3(BJ)": -13.5, "r²SCAN-D4": -22.1, "LC-ωPBE-D3(BJ)": -7.6, "ωB97M-V in C-PCM": 12.2}, "energy_without_thermal_terms_by_ωB97M-V_kJ_per_mol": -94.3, "centre": "Si2", "centre's_charge": 1.77, "centre's_neighbours": [{"atoms": "Si2–N5", "group": "NH(Si), which leaves", "length_ang": 1.806, "bond_order": 0.6, "charge": -1.1, "hydrogen_bonds_accepted": 1}, {"atoms": "Si2–N1", "group": "NH₃", "length_ang": 2.023, "bond_order": 0.41, "charge": -0.76, "hydrogen_bonds_accepted": 0, "angle_from_the_leaving_atom": 90}, {"atoms": "Si2–N3", "group": "NH₃", "length_ang": 1.979, "bond_order": 0.42, "charge": -0.75, "hydrogen_bonds_accepted": 0, "angle_from_the_leaving_atom": 90}, {"atoms": "Si2–O4", "group": "OH", "length_ang": 1.673, "bond_order": 0.71, "charge": -0.91, "hydrogen_bonds_accepted": 0, "angle_from_the_leaving_atom": 114}, {"atoms": "Si2–O11", "group": "O", "length_ang": 1.591, "bond_order": 0.96, "charge": -1.07, "hydrogen_bonds_accepted": 2, "angle_from_the_leaving_atom": 119}], "other_changing_bonds": [{"atoms": "N5–H32", "length_ang": 1.356, "bond_order": 0.37}, {"atoms": "O8–H32", "length_ang": 1.172, "bond_order": 0.47}]}, {"point": "intermediate 5", "what": "an adduct", "molecules": "Si₂H₁₂N₃O₂⁺ + 6 H₂O", "free_energy_at_25_C_kJ_per_mol": {"ωB97M-V": -18.2, "PBE0-D3(BJ)": -26.3, "r²SCAN-D4": -30.8, "LC-ωPBE-D3(BJ)": -23.3, "ωB97M-V in C-PCM": -16.9}, "energy_without_thermal_terms_by_ωB97M-V_kJ_per_mol": -121.6, "centre": "Si2", "centre's_charge": 1.77, "centre's_neighbours": [{"atoms": "Si2–N5", "group": "NH₂(Si), which leaves", "length_ang": 1.863, "bond_order": 0.53, "charge": -0.98, "hydrogen_bonds_accepted": 0}, {"atoms": "Si2–N1", "group": "NH₃", "length_ang": 1.996, "bond_order": 0.43, "charge": -0.77, "hydrogen_bonds_accepted": 0, "angle_from_the_leaving_atom": 88}, {"atoms": "Si2–N3", "group": "NH₃", "length_ang": 1.97, "bond_order": 0.44, "charge": -0.76, "hydrogen_bonds_accepted": 0, "angle_from_the_leaving_atom": 88}, {"atoms": "Si2–O4", "group": "OH", "length_ang": 1.664, "bond_order": 0.72, "charge": -0.9, "hydrogen_bonds_accepted": 0, "angle_from_the_leaving_atom": 112}, {"atoms": "Si2–O11", "group": "O", "length_ang": 1.582, "bond_order": 1.0, "charge": -1.06, "hydrogen_bonds_accepted": 2, "angle_from_the_leaving_atom": 118}]}, {"point": "saddle 6", "what": "Between the two ends of its descents, Si2–N5 breaks.", "unstable_mode_per_cm": "182i", "that_mode_mostly_changes": ["Si2–N5"], "free_energy_at_25_C_kJ_per_mol": {"ωB97M-V": -4.9, "PBE0-D3(BJ)": -9.1, "r²SCAN-D4": -15.5, "LC-ωPBE-D3(BJ)": -6.8, "ωB97M-V in C-PCM": -2.0}, "energy_without_thermal_terms_by_ωB97M-V_kJ_per_mol": -100.8, "centre": "Si2", "centre's_charge": 1.8, "centre's_neighbours": [{"atoms": "Si2–N5", "group": "NH₂(Si), which leaves", "length_ang": 2.417, "bond_order": 0.22, "charge": -0.97, "hydrogen_bonds_accepted": 0}, {"atoms": "Si2–N1", "group": "NH₃", "length_ang": 1.849, "bond_order": 0.55, "charge": -0.79, "hydrogen_bonds_accepted": 0, "angle_from_the_leaving_atom": 82}, {"atoms": "Si2–N3", "group": "NH₃", "length_ang": 1.889, "bond_order": 0.5, "charge": -0.79, "hydrogen_bonds_accepted": 0, "angle_from_the_leaving_atom": 173}, {"atoms": "Si2–O4", "group": "OH", "length_ang": 1.627, "bond_order": 0.8, "charge": -0.92, "hydrogen_bonds_accepted": 0, "angle_from_the_leaving_atom": 86}, {"atoms": "Si2–O7", "group": "O", "length_ang": 1.571, "bond_order": 1.01, "charge": -1.05, "hydrogen_bonds_accepted": 2, "angle_from_the_leaving_atom": 85}]}, {"point": "the products' complex", "molecules": "SiH₉N₂O₃⁺ + SiH₅N + 5 H₂O", "free_energy_at_25_C_kJ_per_mol": {"ωB97M-V": -101.5, "PBE0-D3(BJ)": -98.9, "r²SCAN-D4": -109.9, "LC-ωPBE-D3(BJ)": -101.5, "ωB97M-V in C-PCM": -98.3}, "energy_without_thermal_terms_by_ωB97M-V_kJ_per_mol": -200.5, "centre": "Si2", "centre's_charge": 1.84, "centre's_neighbours": [{"atoms": "Si2–N5", "group": "NH₂(Si), which leaves", "length_ang": 3.836, "bond_order": 0, "charge": -1.0, "hydrogen_bonds_accepted": 1}, {"atoms": "Si2–N1", "group": "NH₃", "length_ang": 1.937, "bond_order": 0.46, "charge": -0.76, "hydrogen_bonds_accepted": 0}, {"atoms": "Si2–N3", "group": "NH₃", "length_ang": 1.974, "bond_order": 0.44, "charge": -0.76, "hydrogen_bonds_accepted": 0}, {"atoms": "Si2–O4", "group": "OH", "length_ang": 1.662, "bond_order": 0.72, "charge": -0.91, "hydrogen_bonds_accepted": 0}, {"atoms": "Si2–O7", "group": "OH", "length_ang": 1.645, "bond_order": 0.75, "charge": -0.93, "hydrogen_bonds_accepted": 0}, {"atoms": "Si2–O11", "group": "OH", "length_ang": 1.657, "bond_order": 0.71, "charge": -0.89, "hydrogen_bonds_accepted": 2}]}], "net_reaction": {"about": "That bond's reaction with the neutral reagent, between separate molecules in the continuum with no explicit water, each at 1 mol/L but for water, which is pure. Against eight measured equilibria, ωB97M-V's net reactions are 28 kJ/mol (109%) too favourable for the four in which HF replaces a borate's OH, and 6 (47%) off on average for the rest.", "smiles": "N[Si](N)(O)N[SiH3] + O >> N[SiH3] + N[Si](N)(O)O", "free_energy_at_25_C_kJ_per_mol": {"ωB97M-V": -39.7, "PBE0-D3(BJ)": -37.1, "r²SCAN-D4": -42.0, "LC-ωPBE-D3(BJ)": -36.2, "CCSD(T)": -38.1, "ωB97M-V in C-PCM": -42.7}, "energy_without_thermal_terms_by_ωB97M-V_kJ_per_mol": -24.9}, "other_saddles_or_held_points": {"about": "These are the structures' own B3LYP-D4 energies, with no thermal terms, above the reactants' complex. None is on the paths above.", "list": [{"between": ["the products' complex", "an adduct"], "is_a_saddle": true, "energy_kJ_per_mol": 14.9, "changing_bonds_ang": ["Si–N 2.50"]}, {"between": ["intermediate 4", "an adduct"], "is_a_saddle": true, "energy_kJ_per_mol": 26.2, "changing_bonds_ang": ["O–H 1.18", "O–H 1.03", "O–H 1.23", "O–H 1.54"]}, {"between": ["intermediate 3", "an adduct"], "is_a_saddle": true, "energy_kJ_per_mol": 30.1, "changing_bonds_ang": ["N–H 1.09", "O–H 1.57", "O–H 1.21", "O–H 1.21"]}, {"between": ["intermediate 5", "an adduct"], "is_a_saddle": true, "energy_kJ_per_mol": 33.4, "changing_bonds_ang": ["O–H 1.18", "O–H 1.25", "O–H 1.47", "O–H 1.05"]}, {"between": ["intermediate 5", "intermediate 3"], "is_a_saddle": true, "energy_kJ_per_mol": 34.3, "changing_bonds_ang": ["N–H 1.50", "O–H 1.09", "O–H 1.06", "O–H 1.44"]}, {"between": ["the reactants' complex", "an adduct"], "is_a_saddle": true, "energy_kJ_per_mol": 35.7, "changing_bonds_ang": ["Si–O 2.82"]}, {"between": ["an adduct", "an adduct"], "is_a_saddle": true, "energy_kJ_per_mol": 43.5, "changing_bonds_ang": ["N–H 1.28", "O–H 1.24"]}]}, "starts_in_the_search": 9557, "series": ["Si–NHSiH₃, with NH₂ or OH on the centre, in which what changes is the number of OH groups on the centre", "Si(NH₂)₂(OH)–NHSiH₃ with each etchant"], "structures_ang": {"the separate cluster": ["N -0.468 0.579 2.081", "Si -0.015 0.574 0.437", "N 1.290 1.677 0.331", "O -1.118 1.071 -0.710", "N 0.180 -1.072 -0.034", "Si -0.251 -1.839 -1.521", "H -0.494 1.441 2.620", "H -1.112 -0.114 2.453", "H 1.650 1.953 -0.581", "H 2.042 1.643 1.017", "H -1.260 2.024 -0.802", "H 0.674 -1.667 0.631", "H -1.722 -1.955 -1.709", "H 0.326 -3.207 -1.509", "H 0.279 -1.109 -2.703"], "the reactants' complex": ["N -1.379 -2.668 1.387", "Si -0.136 -1.853 0.590", "N 0.244 -0.485 1.749", "O -0.405 -1.095 -0.828", "N 1.224 -2.840 0.382", "Si 1.822 -4.125 1.391", "O 2.400 0.981 0.637", "O 0.495 3.043 0.576", "O 1.713 0.417 -1.932", "O -1.728 1.523 1.323", "O -2.521 0.485 -1.072", "O 0.461 2.911 -2.125", "O -2.029 2.268 -3.010", "H -2.084 -2.177 1.934", "H -1.732 -3.559 1.042", "H 1.107 0.024 1.448", "H -0.517 0.230 1.770", "H -1.219 -0.526 -0.948", "H 1.776 -2.653 -0.458", "H 1.174 -5.430 1.100", "H 1.567 -3.790 2.813", "H 3.279 -4.259 1.152", "H 2.311 0.751 -0.325", "H 0.398 -0.806 2.712", "H 3.342 0.927 0.853", "H -0.314 2.569 0.874", "H 1.224 2.402 0.717", "H 0.959 -0.147 -1.657", "H 1.306 1.293 -2.120", "H -2.439 1.836 1.902", "H -2.161 1.201 0.495", "H -3.373 0.046 -1.213", "H -2.414 1.145 -1.813", "H 0.458 3.052 -1.139", "H 0.927 3.672 -2.504", "H -1.135 2.588 -2.726", "H -2.602 3.048 -2.978"], "saddle 1": ["N 0.610 1.520 0.031", "Si 1.115 -0.052 0.517", "N 0.865 0.255 2.358", "O 0.083 -1.310 0.464", "N 2.775 -0.462 0.490", "Si 4.147 0.584 0.637", "O -2.827 -0.163 -1.894", "O -0.687 0.654 -3.410", "O -1.974 0.657 2.810", "O -1.797 -2.089 2.354", "O -2.221 1.524 0.144", "O -1.248 -2.374 -1.552", "O 1.231 -0.415 -1.821", "H 0.844 1.833 -0.909", "H 0.757 2.284 0.692", "H 1.106 -0.580 2.903", "H -0.126 0.487 2.591", "H -0.295 -1.688 -0.380", "H 2.977 -1.409 0.164", "H 4.652 1.082 -0.672", "H 3.733 1.756 1.448", "H 5.257 -0.135 1.309", "H -2.719 0.462 -1.130", "H 1.449 1.014 2.728", "H -3.762 -0.136 -2.145", "H -1.532 0.377 -2.980", "H -0.706 0.248 -4.290", "H -2.079 -0.317 2.717", "H -2.178 1.007 1.915", "H -1.887 -1.641 -1.725", "H -2.524 -2.510 1.870", "H -1.119 -1.886 1.670", "H -2.539 2.430 0.007", "H -0.759 -2.481 -2.382", "H 0.536 -0.031 -2.421", "H 2.074 -0.067 -2.148", "H -1.231 1.572 0.043"], "intermediate 1": ["N 0.094 1.891 0.554", "Si 0.990 0.405 0.681", "N 1.095 0.639 2.638", "O 0.121 -0.986 0.993", "N 2.710 0.296 0.560", "Si 3.726 0.516 -0.825", "O -0.998 1.183 -2.639", "O -2.014 -0.917 2.750", "O -1.442 -2.261 -0.896", "O -2.996 -0.071 -1.315", "O -2.646 1.200 1.011", "O 0.923 -2.184 -2.229", "O 0.876 0.190 -1.177", "H 0.062 2.362 -0.349", "H 0.233 2.596 1.277", "H 1.505 -0.182 3.094", "H 0.170 0.765 3.060", "H -0.360 -1.437 0.260", "H 3.232 0.224 1.432", "H 3.651 -0.601 -1.800", "H 3.431 1.772 -1.561", "H 5.122 0.588 -0.320", "H -1.817 0.796 -2.236", "H 1.661 1.446 2.921", "H -1.100 2.145 -2.568", "H -2.540 -1.722 2.632", "H -1.221 -1.043 2.178", "H -2.099 -1.547 -1.096", "H -1.951 -3.014 -0.559", "H 1.563 -2.802 -1.844", "H -3.924 -0.085 -1.596", "H -2.970 0.403 -0.434", "H -2.565 0.482 1.678", "H 0.052 -2.422 -1.832", "H 0.989 -0.738 -1.567", "H 0.142 0.635 -1.728", "H -1.705 1.479 0.853"], "saddle 2": ["N -0.932 2.152 -0.229", "Si -0.993 0.321 -0.958", "N 0.331 0.732 -2.012", "O -0.964 -1.430 -1.501", "N -2.657 0.495 -1.404", "Si -3.823 -0.732 -1.754", "O 1.883 -1.522 3.235", "O 1.692 2.602 1.239", "O 2.540 -1.824 0.581", "O -0.657 -0.184 0.615", "O 2.715 0.662 -0.483", "O 0.674 -3.003 -0.673", "O 0.446 0.797 2.869", "H -1.620 2.274 0.520", "H -0.014 2.386 0.182", "H 0.525 0.108 -2.794", "H 0.426 1.697 -2.329", "H -1.048 -1.581 -2.455", "H -3.056 1.432 -1.353", "H -3.966 -1.728 -0.660", "H -3.513 -1.488 -2.997", "H -5.130 -0.052 -1.941", "H 2.323 -1.731 1.541", "H 1.391 -0.666 3.221", "H 2.664 -1.359 3.786", "H 2.112 3.378 1.637", "H 1.315 2.079 1.985", "H 2.628 -0.895 0.234", "H 1.084 -3.472 -1.419", "H -0.703 -1.134 0.791", "H 1.902 0.650 -1.055", "H 2.511 1.366 0.171", "H -1.133 2.874 -0.928", "H 1.438 -2.515 -0.162", "H -0.113 -2.228 -1.094", "H -0.054 0.483 2.072", "H -0.223 1.055 3.521"], "intermediate 2": ["N -0.820 2.141 -0.358", "Si -1.039 0.246 -1.013", "N 0.325 0.555 -2.073", "O -1.153 -1.460 -1.434", "N -2.678 0.608 -1.461", "Si -3.908 -0.526 -1.886", "O 1.959 -1.322 3.133", "O 1.934 2.484 1.148", "O 2.550 -1.760 0.655", "O -0.726 -0.158 0.603", "O 2.627 0.438 -0.541", "O 0.695 -3.140 -0.478", "O 0.431 0.889 2.772", "H -1.474 2.348 0.402", "H 0.120 2.326 0.015", "H 0.474 -0.120 -2.823", "H 0.439 1.493 -2.458", "H -1.201 -1.657 -2.380", "H -3.001 1.572 -1.404", "H -4.205 -1.511 -0.813", "H -3.593 -1.301 -3.115", "H -5.149 0.252 -2.145", "H 2.323 -1.597 1.637", "H 1.417 -0.491 3.126", "H 2.745 -1.120 3.663", "H 2.576 3.076 1.568", "H 1.460 2.027 1.883", "H 2.584 -0.821 0.165", "H 0.242 -3.744 0.131", "H -0.726 -1.109 0.779", "H 1.807 0.455 -1.122", "H 2.485 1.182 0.094", "H -0.989 2.843 -1.085", "H 1.793 -2.309 0.235", "H -0.017 -2.539 -0.840", "H -0.091 0.555 1.994", "H -0.215 1.198 3.424"], "saddle 3": ["N -0.824 2.128 -0.346", "Si -1.054 0.232 -1.006", "N 0.335 0.533 -2.048", "O -1.178 -1.469 -1.432", "N -2.679 0.615 -1.477", "Si -3.917 -0.504 -1.924", "O 2.023 -1.276 3.175", "O 1.964 2.415 1.161", "O 2.585 -1.707 0.624", "O -0.752 -0.174 0.611", "O 2.575 0.420 -0.530", "O 0.683 -3.165 -0.472", "O 0.407 0.886 2.780", "H -1.480 2.337 0.412", "H 0.115 2.306 0.029", "H 0.478 -0.147 -2.795", "H 0.436 1.466 -2.447", "H -1.216 -1.665 -2.379", "H -2.994 1.582 -1.418", "H -4.242 -1.489 -0.858", "H -3.589 -1.279 -3.151", "H -5.143 0.290 -2.201", "H 2.379 -1.560 1.597", "H 1.448 -0.471 3.157", "H 2.810 -1.021 3.682", "H 2.656 2.946 1.584", "H 1.464 1.978 1.893", "H 2.574 -0.660 0.073", "H 0.231 -3.758 0.149", "H -0.750 -1.127 0.782", "H 1.744 0.440 -1.122", "H 2.437 1.160 0.124", "H -0.987 2.831 -1.073", "H 1.844 -2.274 0.242", "H -0.028 -2.568 -0.831", "H -0.116 0.541 2.008", "H -0.236 1.208 3.428"], "intermediate 3": ["N -1.394 0.285 -1.934", "Si -0.601 -0.748 -0.471", "N 0.260 -1.716 1.032", "O -1.322 0.320 0.578", "N -1.417 -2.179 -0.999", "Si -1.525 -3.812 -0.429", "O 0.023 2.805 0.626", "O 1.604 0.571 3.368", "O -0.161 3.018 -2.067", "O 1.508 1.144 -3.122", "O 0.950 -0.401 -0.970", "O 2.329 1.208 0.801", "O -1.068 0.040 3.244", "H -2.416 0.310 -1.858", "H -1.082 1.269 -1.950", "H -0.379 -2.123 1.723", "H 0.855 -1.070 1.562", "H -0.548 2.005 0.647", "H -1.991 -2.052 -1.833", "H -0.200 -4.488 -0.421", "H -2.443 -4.541 -1.335", "H -2.045 -3.881 0.962", "H -1.180 -0.096 -2.862", "H 1.014 1.948 -2.830", "H -0.444 3.890 -2.377", "H -1.269 0.176 1.560", "H 1.943 0.775 2.462", "H -0.073 3.080 -1.080", "H -0.106 0.251 3.358", "H 2.444 1.393 -3.095", "H 0.887 -2.464 0.717", "H 2.147 -0.166 3.685", "H 0.924 2.430 0.735", "H 1.955 0.580 0.137", "H 3.243 1.378 0.529", "H -1.542 0.748 3.706", "H 1.120 0.115 -1.800"], "saddle 4": ["N -2.019 0.115 -1.131", "Si -0.910 -0.570 0.411", "N 0.108 -1.126 2.016", "O -1.303 0.813 1.297", "N -1.923 -1.972 0.558", "Si -3.173 -2.678 -0.407", "O 0.363 -2.128 -2.700", "O 0.662 2.168 2.657", "O 2.436 3.289 -0.935", "O 0.673 1.598 -2.077", "O 0.408 -0.542 -0.525", "O 2.760 -0.400 0.210", "O 2.841 1.807 1.198", "H -3.010 0.297 -0.943", "H -1.617 1.003 -1.453", "H -0.466 -1.194 2.863", "H 0.860 -0.463 2.230", "H -1.923 1.452 0.920", "H -1.707 -2.567 1.358", "H -4.391 -1.826 -0.475", "H -3.528 -3.984 0.196", "H -2.729 -2.889 -1.813", "H -1.973 -0.499 -1.950", "H 1.820 2.685 -1.432", "H 0.365 -1.554 -1.887", "H 2.020 1.950 1.762", "H 0.433 3.107 2.734", "H 3.222 3.377 -1.496", "H 2.815 0.718 0.760", "H 0.875 1.286 -2.972", "H 0.560 -2.036 1.886", "H -0.096 1.749 2.180", "H -0.504 -2.560 -2.693", "H 1.735 -0.524 -0.086", "H 2.972 -1.095 0.852", "H 2.739 2.421 0.403", "H 0.607 0.770 -1.515"], "intermediate 4": ["N -1.261 0.877 -0.189", "Si -0.609 -0.834 0.600", "N 0.026 -2.467 1.584", "O -0.580 0.032 2.055", "N -2.071 -1.664 0.167", "Si -3.481 -1.239 -0.740", "O 1.569 -3.144 -1.352", "O 0.237 2.600 2.362", "O 0.917 2.923 -1.801", "O 0.806 0.384 -2.646", "O 0.697 -0.843 -0.342", "O 2.868 0.293 0.419", "O 2.018 2.664 0.500", "H -2.110 1.265 0.234", "H -0.533 1.585 -0.055", "H -0.583 -2.800 2.339", "H 0.949 -2.303 1.997", "H -0.366 -0.443 2.870", "H -2.113 -2.638 0.468", "H -4.250 -0.135 -0.103", "H -4.343 -2.442 -0.827", "H -3.146 -0.777 -2.114", "H -1.412 0.835 -1.202", "H 0.903 2.000 -2.187", "H 1.225 -2.281 -0.980", "H 1.288 2.690 1.217", "H -0.523 3.186 2.220", "H 1.442 3.460 -2.414", "H 2.406 1.691 0.500", "H 1.617 0.085 -3.082", "H 0.150 -3.251 0.935", "H -0.122 1.678 2.299", "H 0.897 -3.421 -1.992", "H 2.016 -0.210 0.157", "H 3.125 -0.044 1.291", "H 1.577 2.805 -0.419", "H 0.771 -0.118 -1.769"], "saddle 5": ["N -2.057 -0.519 -1.721", "Si -0.676 -1.317 -0.476", "N 0.512 -2.215 0.826", "O -1.641 -2.671 -0.299", "N -1.020 -0.011 0.723", "Si -2.242 -0.273 1.982", "O -0.934 2.554 -0.897", "O 0.996 0.948 1.902", "O 0.737 3.421 1.054", "O 0.762 1.301 -2.572", "O 0.482 -1.087 -1.542", "O 3.033 -1.325 -1.206", "O 3.296 -0.018 1.118", "H -2.091 -1.050 -2.597", "H -3.017 -0.480 -1.363", "H 0.067 -2.476 1.711", "H 1.336 -1.653 1.057", "H -2.466 -2.730 -0.801", "H -1.241 0.863 0.217", "H -1.806 -1.427 2.799", "H -3.571 -0.547 1.387", "H -2.305 0.953 2.809", "H -1.805 0.439 -1.982", "H 0.276 4.003 1.678", "H -0.330 2.171 -1.591", "H 1.879 0.572 1.583", "H 0.960 1.921 1.637", "H 0.080 3.225 0.337", "H 3.245 -0.539 0.266", "H 0.500 1.270 -3.503", "H 0.866 -3.084 0.417", "H 0.098 0.440 1.345", "H -1.529 3.159 -1.365", "H 2.025 -1.285 -1.337", "H 3.251 -2.266 -1.140", "H 3.675 -0.624 1.773", "H 0.651 0.357 -2.226"], "intermediate 5": ["N -2.023 -0.483 -1.409", "Si -0.824 -1.304 -0.041", "N 0.186 -2.083 1.461", "O -1.947 -2.494 0.259", "N -1.105 0.211 1.007", "Si -2.535 0.235 2.127", "O -1.174 2.337 -0.839", "O 1.339 0.535 2.363", "O 1.431 2.352 -1.630", "O 0.857 0.189 -3.099", "O 0.416 -1.316 -1.023", "O 2.973 -1.422 -0.508", "O 3.014 1.192 0.359", "H -3.018 -0.415 -1.167", "H -1.726 0.471 -1.652", "H -0.381 -2.350 2.272", "H 0.926 -1.461 1.809", "H -2.723 -2.573 -0.314", "H -1.160 1.054 0.382", "H -2.347 -0.872 3.084", "H -3.736 0.052 1.289", "H -2.524 1.551 2.795", "H -1.972 -1.032 -2.272", "H 1.299 1.591 -2.263", "H -0.233 2.490 -1.105", "H 1.975 0.868 1.671", "H 1.389 1.162 3.100", "H 1.786 3.082 -2.158", "H 3.088 0.261 0.031", "H 1.588 -0.220 -3.585", "H 0.645 -2.940 1.138", "H -0.236 0.394 1.572", "H -1.516 3.195 -0.545", "H 1.977 -1.443 -0.668", "H 3.130 -2.040 0.220", "H 2.496 1.657 -0.337", "H 0.668 -0.431 -2.322"], "saddle 6": ["N -2.280 -1.128 0.080", "Si -0.492 -0.715 0.305", "N 0.014 -2.324 -0.547", "O 0.039 -1.169 1.774", "N -1.411 1.223 1.419", "Si -1.816 2.504 0.269", "O 0.174 0.328 -0.662", "O 2.073 1.663 0.568", "O -2.913 -0.657 -2.589", "O 1.508 0.683 3.069", "O 4.041 -0.230 0.518", "O -0.601 0.659 -3.153", "O 2.842 -2.491 -0.452", "H -2.928 -0.592 0.666", "H -2.476 -2.117 0.283", "H -0.289 -2.367 -1.527", "H 1.059 -2.386 -0.555", "H 0.487 -0.495 2.352", "H -0.628 1.495 2.019", "H -2.556 1.906 -0.863", "H -0.572 3.157 -0.183", "H -2.689 3.522 0.909", "H -2.572 -0.972 -0.926", "H -2.950 -1.465 -3.123", "H -2.176 0.987 2.060", "H 2.163 2.577 0.262", "H 3.380 0.506 0.540", "H -2.103 -0.173 -2.899", "H 3.255 -2.661 -1.312", "H 1.756 1.199 2.265", "H -0.325 -3.181 -0.094", "H 4.299 -0.362 1.443", "H 1.332 1.243 0.031", "H -0.750 1.605 -3.294", "H -0.271 0.578 -2.208", "H 3.279 -1.669 -0.113", "H 1.095 1.319 3.672"], "the products' complex": ["N -2.219 -0.541 -0.923", "Si -1.623 0.864 0.269", "N -1.022 2.280 1.506", "O -3.209 1.046 0.734", "N 1.875 -0.350 -0.734", "Si 2.460 1.256 -1.077", "O -0.997 1.784 -0.942", "O 2.213 -2.226 2.347", "O 1.080 0.180 2.983", "O 0.020 -2.898 0.806", "O -0.681 -0.260 1.040", "O -0.966 0.979 -3.539", "O 0.120 -1.335 -2.636", "H -2.661 -1.304 -0.401", "H -1.452 -0.959 -1.474", "H -1.457 3.183 1.288", "H -1.220 2.088 2.494", "H -3.442 1.713 1.394", "H 1.117 -0.410 -0.049", "H 3.918 1.156 -1.336", "H 1.805 1.812 -2.285", "H 2.222 2.198 0.048", "H -2.918 -0.210 -1.595", "H 0.726 0.165 3.885", "H 2.595 -1.025 -0.472", "H 2.346 -2.862 3.066", "H 1.454 -2.582 1.821", "H 1.547 -0.687 2.870", "H -0.324 1.520 -4.023", "H -0.354 -1.986 0.847", "H -0.010 2.428 1.434", "H -0.096 -0.017 1.809", "H -1.018 1.491 -1.888", "H 0.453 -2.102 -3.125", "H -0.512 0.114 -3.382", "H 0.856 -1.047 -2.023", "H -0.625 -3.458 1.262"]}, "run_times": ["search by a learned potential (OrbMol-v2) plus a model of solvation (37 atoms): 1,025 s on 32 vCPUs (Intel Xeon).", "convergence of saddles, with the descents to their ends, by B3LYP-D4 in C-PCM water, in PySCF, 13 runs (37 atoms): 451 to 1,717 s each on 16 vCPUs (AMD EPYC, Intel Xeon).", "relaxation of the lowest candidates by B3LYP-D4 in C-PCM water, in PySCF, 9 runs (37 atoms): 67 to 615 s each on 16 vCPUs (AMD EPYC, Intel Xeon).", "vibrations by B3LYP-D4 in C-PCM water, in PySCF, 13 runs (37 atoms): 915 to 1,400 s each on 32 vCPUs (AMD EPYC, Intel Xeon).", "def2-TZVPD single points in PySCF, in four functionals in SMD water, and in ωB97M-V also in C-PCM and a vacuum, 19 runs (37 atoms): 847 to 1,241 s each on 8 vCPUs (AMD EPYC, Intel Xeon).", "search by a learned potential (OrbMol-v2) plus a model of solvation, 3 runs (11 to 22 atoms): 59 to 898 s each on 16 vCPUs (AMD EPYC, Intel Xeon).", "relaxation of the lowest candidates by B3LYP-D4 in C-PCM water, in PySCF, 5 runs (3 to 22 atoms): 17 to 239 s each on 4 vCPUs (AMD EPYC).", "vibrations by B3LYP-D4 in C-PCM water, in PySCF, 2 runs (15 to 22 atoms): 123 to 265 s each on 16 vCPUs (AMD EPYC).", "search by a learned potential (OrbMol-v2) plus a model of solvation, 2 runs (3 to 7 atoms): 10 to 22 s each on 4 vCPUs (AMD EPYC).", "vibrations by B3LYP-D4 in C-PCM water, in PySCF, 3 runs (3 to 11 atoms): 7 to 155 s each on 4 vCPUs (AMD EPYC).", "def2-TZVPD single points in PySCF, in four functionals in SMD water, and in ωB97M-V also in C-PCM and a vacuum, 5 runs (3 to 22 atoms): 18 to 389 s each on 4 vCPUs (AMD EPYC, Intel Xeon)."]}